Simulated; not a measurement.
{"formula": "AlSb", "space_group": "F-43m", "property": "point defect", "of": {"defect": "Mn on Al's site"}, "method": {"name": "r²SCAN+rVV10 supercell at one k-point, searched from several starting structures in PBEsol, corrected for its size, and set against HSE06's band edges, with the energies of the states that are stable or nearly so from a larger supercell of 128 atoms", "program": "VASP 6.6.1, with our DFT code for the band edges and the permittivity, and pydefect 0.10.1 for the correction", "known_error": "Twenty-nine levels of Ti to Cu, nearly all in tetrahedral semiconductors, were 0.2 eV from measured ones on average, but both in gaps of over 3.5 eV were 0.8 too high; formation energies were 0.5 eV off for Schottky and Frenkel pairs, nearly all in halides, and a like calculation of neutral oxygen vacancies was 0.8 eV off; those tests had no larger supercell."}, "notes": ["Charges from +4 to −2 were calculated, in a supercell of 54 atoms whose images lie 13.1 Å apart. There, at one mean-value k-point, away from Γ, VASP relaxed 33 defect structures with PBEsol, and then, with r²SCAN+rVV10, the best at each charge that the defect held. A relaxation stops, often at its first step in the second functional, once it is predicted to gain under 4 meV more in the first or 8 meV in the second, and that gain is counted. One that runs out of steps may have up to 50 meV left. The size correction (after Kumagai and Oba) uses a static permittivity of 11.4.", "Where Mn has a partly filled d or f shell, its levels are less sure, since r²SCAN misplaces such a shell.", "The remaining notes are on the crystal's structure and ground state.", "The gap in r²SCAN+rVV10 is typically 20 to 30% too narrow, by our tests.", "With spin–orbit coupling a gap in r²SCAN+rVV10 is usually too narrow, so it needn't be nearer the real one than the gap without."], "caution": "Some of these results are doubtful; see the notes after them.", "structure": {"cell": {"a": 6.158}, "sites": [["Al", "4a", 0, 0, 0], ["Sb", "4c", 0.25, 0.25, 0.25]], "relaxed_in": "r²SCAN+rVV10", "starting_structure": "a measured one from the Crystallography Open Database"}, "values": {"host_band_gap_eV": 1.76, "stable_charges": [0, -1], "transition_levels": [{"charges": "0/-1", "above_valence_band_eV": 0.24, "below_conduction_band_eV": 1.52}], "formation_energy_with_fermi_level_at_valence_band_top_eV": {"0": 1.22, "-1": null, "-2": 3.85}, "formation_energy_with_fermi_level_in_mid_gap_eV": null, "growth_for_these_energies": {"favours_the_defect": "most", "chemical_potentials_from_elements_at_0_K_eV": {"Mn": -0.33, "Al": -0.33}, "in_equilibrium_with": ["solid MnSb from the Materials Project"]}, "unpaired_electrons": {"0": 4, "-1": 5}}, "ground_state": {"method": "r²SCAN+rVV10", "program": "our DFT code", "energy_above_hull_meV_per_atom": 0, "magnetic_order": "none"}, "notes_on_the_results": {"notes": ["Aligned by the mean electrostatic potential, HSE06's valence-band top lies 0.21 eV below r²SCAN+rVV10's, and its conduction-band bottom 0.13 eV above r²SCAN+rVV10's, whose gap is 1.42 eV with the supercell's settings. These values leave out spin–orbit coupling, which narrows the ground state's gap by 0.21 eV. Unless it is said below, a deep level stays put while those edges move, so its depth changes by that edge's shift.", "With r²SCAN+rVV10, VASP also relaxed the states that are stable or nearly so in a larger supercell, of 128 atoms whose images lie 17.4 Å apart, and corrected them likewise. That changed their energies by −0.02 eV at +1, +0.07 eV at 0 and −0.02 eV at −1. The results include those changes, while the structures, the relaxation that follows a capture and any other state's energy are the first cell's. Counting from the valence-band top, the first cell alone gave (0/−1) at 0.33 eV.", "At a charge of 0 the hole has a wide orbital made of the band's own states, so that hole's energy is counted from the valence-band top, and moves with it from r²SCAN to HSE06.", "At a charge of 0, with four unpaired electrons and 89% of the atoms' spin on one Mn, it has 4 Sb at 2.68 Å, where Al had 4 Sb at 2.67 Å. At a charge of −1, with five unpaired electrons and 96% of the atoms' spin on one Mn, it has 4 Sb at 2.68 Å, where Al had 4 Sb at 2.67 Å.", "The following capture's numbers are only for information, and aren't settled, since a carrier has a wide orbital, which so small a cell confines. At a charge of 0 the defect can capture an electron from the conduction-band bottom, which frees 1.52 eV. The atoms then move, by 1.3 amu^½ Å in mass-weighted distance, and give 0.08 eV to phonons, so the emission peaks at 1.44 eV. They relax too little within the cell for the phonons' energy to be told from noise, but by a classical estimate the band is 0.15 eV wide at half its height at 300 K. As it came, that energy is 34 meV, for a Huang–Rhys factor of 2.3, which is only for information. The two states' parabolas cross 6.5 eV up, which is the classical barrier to capture without light. Any error in HSE06's gap passes into these energies.", "These numbers aren't settled, and are only for information. With the Fermi level at the valence-band top, the formation energy came out at 1.37 eV at a charge of +1.", "With the Fermi level at the valence-band top, the formation energy is 2.80 eV at a charge of +3 and 2.05 eV at +2. By these runs those charges are never stable, and in a larger cell the defect may not keep them.", "Elemental Mn is taken as antiferromagnetic, body-centred cubic δ-Mn. That came out below α-Mn, the real form at room temperature, in the collinear magnetic orders that we calculated. With the Fermi level less than 0.30 eV below the conduction-band bottom its energy is below zero, so it would form until it had pushed the Fermi level back.", "At a charge of −2, where it isn't stable, the last carriers may be the band's own, which only so small a cell holds near the defect. Only the nearest neighbours are listed, so longer bonds may be left out.", "This study doesn't settle the formation energy at a charge of −1 or the formation energy in mid-gap, so no value is given for them."]}, "run_times": {"this_property": ["Our DFT code, r²SCAN single point, 2 runs (2 atoms): 2 s (6×6×6 k-mesh) and 2 s (9×9×9 k-mesh) on 4 vCPUs (AMD EPYC).", "Our DFT code, r²SCAN single point with band energies, 3 runs (2 atoms): from 2 s (6×6×6 k-mesh, bands at 46 k-points) to 3 s (6×6×6 k-mesh, bands at 19 k-points) on 4 vCPUs (AMD EPYC), summing to 7 s.", "Our DFT code, HSE06 single point with band energies (2 atoms, 6×6×6 k-mesh, bands at 3 k-points): 6 s on 16 vCPUs (AMD EPYC).", "Our DFT code, r²SCAN DFPT Γ-point phonons, permittivity and Born charges with their ground state (2 atoms, 6×6×6 k-mesh, 11×11×11 k-mesh for the density and further k-points of its own for the field's response): 11 s on 4 vCPUs (AMD EPYC).", "pydefect, finite-size charge corrections, 36 runs: 1 to 3 s each on 4 vCPUs, summing to 81 s.", "Its runs, timed or not, include those on the perfect crystal, and any on an element, but not those behind its hull of competing phases."]}}